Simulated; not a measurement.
{"formula": "Tl2Y2PaSe6", "space_group": "C2/m", "property": "relaxed structure and formation energy", "method": {"name": "r²SCAN+rVV10", "program": "dft", "known_error": "On compounds of Pa to Cm in our tests, with or without rVV10, it missed over 50 measured formation enthalpies by 0.07 to 0.08 eV per atom and 147 volumes by 2.2% on average. Its competing phases and elements may have used any of our builds. Put on one zero, their energies agreed within 0.13 meV per atom in nine of ten, but about one magnetic run in fifty ended in another state."}, "notes": ["A learned potential took the relaxation's first steps, and DFT finished it. No distortion of lower symmetry was looked for, except any that an order of spins or orbitals brings, so the crystal may be unstable against one.", "The values with spin–orbit coupling rest on a further run, with no atom moved and the spins started along c. All the others leave it out. With Pa to Cm we haven't tested the coupling's effect on the formation energy against measurement, and it can differ much between functionals and between programs.", "The hull is built from a list of measured and predicted phases of these elements, in the same method. Most of those were relaxed by a learned potential and then loosely by DFT, which in a few left the potential's cell as it was.", "In our tests the cohesive energies of 22 transition metals missed by 0.4 eV per atom on average, and a compound carries its elements' errors in proportion.", "In our tests the cohesive energies of Th to Cm missed by up to 1 eV per atom.", "Without spin–orbit coupling, which lowers free atoms of Tl, Pb, Bi and Po, the cohesive energy is too high.", "A label such as Se1 counts that element's sites, in the structure's order.", "Our list of phases has no other structure of this formula, so none was compared.", "Few compounds of Pa have been made, so a missing competing phase is likelier than usual.", "A partly filled 5f shell has several states in r²SCAN, and a calculation can end in one that is up to 0.1 eV per atom above the lowest, with another gap and another ranking of the magnetic orders.", "The moments on protactinium are the spins alone, without the orbital moment, which opposes the spin and is usually as large or larger. The real moments on protactinium, and their order, may be quite different, or they may vanish.", "Protactinium has no stable isotope, so this crystal is radioactive.", "With spin–orbit coupling a gap in r²SCAN+rVV10 is usually too narrow, so it needn't be nearer the real one than the gap without.", "r²SCAN+rVV10 can choose the wrong magnetic order, or give one to a crystal that really has none."], "caution": "Some of these results are doubtful; see the notes after them.", "structure": {"cell": {"a": 7.17, "b": 12.44, "c": 8.064, "beta": 107.38}, "sites": [["Tl", "4g", 0, 0.167, 0], ["Y", "4h", 0, 0.3331, 0.5], ["Pa", "2c", 0, 0, 0.5], ["Se", "4i", 0.2635, 0, 0.2939], ["Se", "8j", 0.2347, 0.1662, 0.7055]], "relaxed_in": "r²SCAN+rVV10", "before_relaxation": {"source": "a calculated one from the Alexandria database", "space_group": "C2/m", "cell": {"a": 7.215, "b": 12.495, "c": 8.219, "beta": 107.2}, "sites": [["Tl", "4g", 0, 0.1673, 0], ["Y", "4h", 0, 0.333, 0.5], ["Pa", "2c", 0, 0, 0.5], ["Se", "4i", 0.2612, 0, 0.297], ["Se", "8j", 0.2323, 0.1653, 0.7024]]}}, "values": {"formation_energy_eV_per_atom": -1.591, "energy_above_hull_meV_per_atom": 24, "cohesive_energy_eV_per_atom": 4.91, "band_gap_eV": 0.75, "gap_is_direct": false, "least_direct_gap_eV": 0.78, "density_g_per_cm3": 6.25, "volume_Å3_per_atom": 31.2, "magnetic_order": "ferromagnetic", "kind_of_order_is_decided_in_this_method": false, "net_moment_μB_per_formula_unit": 1.0, "formation_energy_with_spin_orbit_eV_per_atom": -1.562, "band_gap_with_spin_orbit_eV": 0.59, "dimensions_of_bonding": 3, "is_polar": false, "nearest_neighbours_Å": {"Pa–Se": 2.86, "Y–Se": 2.87, "Tl–Se": 3.29}, "neighbours": {"Tl": "6 Se (2 at 3.29 and 4 at 3.30 Å) [TlSe₆ octahedron, angles 78 to 102°]", "Y": "6 Se at 2.87 Å [YSe₆ octahedron]", "Pa": "6 Se (4 at 2.86 and 2 at 2.87 Å) [PaSe₆ octahedron]", "Se1": "1 Pa at 2.87 Å, 2 Y at 2.87 Å and 2 Tl at 3.29 Å", "Se2": "1 Pa at 2.86 Å, 2 Y at 2.87 Å and 2 Tl at 3.30 Å"}, "lowest_mixture_of_other_formulas": [{"formula": "TlYSe2", "space_group": "R-3m", "share_of_atoms": 0.727, "formation_energy_eV_per_atom": -1.608, "structure_is_from": "the Materials Project"}, {"formula": "PaSe2", "space_group": "Pnma", "share_of_atoms": 0.273, "formation_energy_eV_per_atom": -1.637, "structure_is_by_analogy": true}], "energy_above_that_mixture_meV_per_atom": 24}, "notes_on_the_results": {"notes": ["Through its 6 Se, Tl shares edges with 3 Tl, 4 Y and 2 Pa, and corners with 4 Y and 2 Pa. Through its 6 Se, Y shares edges with 4 Tl, 3 Y and 3 Pa, and corners with 4 Tl. Through its 6 Se, Pa shares edges with 4 Tl and 6 Y, and corners with 4 Tl.", "The formation energy is relative to hcp Tl, hcp Y (ferromagnetic in r²SCAN+rVV10, unlike the real metal; the moments lower that metal by about 40 meV per Y atom), tetragonal Pa and trigonal Se.", "The magnetic order is undecided, since the lowest states are too close to rank with confidence.", "The band gap is indirect, from Γ to a point near k = (0.08, 1, −0.34). Both edges of the gap belong to the majority spin. The least direct gap within one spin lies at a point near k = (0.08, 1, −0.34). r²SCAN puts the filled 5f levels of protactinium too high and the empty ones too low, so the real gap may be much wider than r²SCAN's. Here k is in the reciprocal axes of the conventional cell.", "Spin–orbit coupling changes the gap by at most a third, and on average narrows the direct gaps by under a third of the least one, so the bands are taken not to be inverted by it."]}, "run_times": {"relaxation_and_ground_state": ["The learned potential PET-MAD, first guess at the structure, which DFT may not use (11 atoms): 18 s on 4 vCPUs (AMD EPYC).", "r²SCAN+rVV10 single point, 6 runs (11 atoms): from 10 s (40 k-points, light settings) to 31 s (36 k-points, spin-polarised, light settings) on 4 vCPUs, summing to 2.0 min.", "r²SCAN+rVV10 single point, 6 runs (spin-polarised): from 9 s to 20 s (both of those: 22 atoms, 20 k-points, light settings) on 16 vCPUs, summing to 82 s.", "r²SCAN+rVV10 relaxation, 3 runs (spin-polarised): from 17 s (11 atoms, 108 k-points, 2 steps) to 28 s (22 atoms, 54 k-points, 2 steps) on 16 vCPUs, summing to 69 s.", "r²SCAN+rVV10 single point with band energies, 3 runs (11 atoms, spin-polarised): from 12 s (108 k-points, bands at 23 k-points) to 31 s (108 k-points, bands at 130 k-points) on 16 vCPUs, summing to 57 s.", "r²SCAN+rVV10+SOC single point with band energies, 2 runs (11 atoms, 40 k-points): 23 s (with a search for the band edges over many further k-points) and 53 s (bands at 18 k-points) on 16 vCPUs.", "Together these used 85 vCPU-minutes."]}}